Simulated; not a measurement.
{"series": "on several surfaces: InMe₃ binds at X–H and loses Me as CH₄", "what_changes": "the surface", "about": "These values are gathered from the members' own records, and the series may have further members that aren't given here. A pair of members is compared in the methods that have both. The methods disagree on it if two put it in opposite orders, each by more than any stated margin, and it's otherwise too close to tell if one is within that margin. Signs are counted likewise. A percentage is null where the mean size is within the margin. Agreement between methods doesn't show that they're right.", "quantities": [{"quantity": "the barrier from the lowest earlier minimum on the surface to the saddle, in eV", "methods_and_checks": [{"for": ["AlN(10-10), with one OH on each top Al and one H on each top N", "GaAs(110), with one OH on each top Ga and one H on each top As", "GaN(0001), with OH on three in four of the top Ga atoms and H₂O on the rest", "Ge(100)-(2×1), with one OH and one H on each dimer, and every OH on the same side of the row", "TiN(111), with a full layer of NH in the places of the next N", "TiN(111), with a full layer of O in the places of the next N, and H on one O in three", "amorphous Al₂O₃ with 7.2 OH per nm²", "hydroxylated anatase TiO₂(001), with 4.7 terminal OH per nm²", "hydroxylated bixbyite In₂O₃(111), with 3.4 bridging OH per nm²", "hydroxylated bixbyite Y₂O₃(111), with 3.1 bridging OH per nm²", "hydroxylated hexagonal La₂O₃(0001), with 10.0 OH per nm²", "hydroxylated monoclinic HfO₂(-111), with 2.3 terminal OH and 2.3 bridging OH per nm²", "hydroxylated monoclinic HfO₂(-111), with 2.3 terminal OH, 2.3 bridging OH and 2.3 H₂O per nm²", "hydroxylated monoclinic ZrO₂(-111), with 2.3 terminal OH, 2.3 bridging OH and 2.3 H₂O per nm²", "hydroxylated rutile SnO₂(110), with 4.7 terminal OH and 4.7 bridging OH per nm²", "hydroxylated wurtzite ZnO(0001), with 5.6 bridging OH per nm²", "hydroxylated wurtzite ZnO(10-10), with 3.0 terminal OH, 3.0 bridging OH and 3.0 H₂O per nm²", "hydroxylated α-Al₂O₃(0001), with 15.3 bridging OH per nm²", "zinc-blende ZnS(110), with one H₂S for each top Zn, a third of them split into SH and H", "θ-TaN(0001), with a full layer of NH in the places of the next N"], "about": "Plane-wave PAW DFT on slabs in the DFT code, with no zero-point terms. A learned potential proposed the structures, r²SCAN+rVV10 converged them, and any other method is a single point on those. This sort of step missed our check against measurements. Against 4 measured apparent activation energies, of silanes with silica's OH and of water with Al–CH₃, with zero-point terms added, r²SCAN+rVV10 was off by 0.27 eV on average (31% of their mean size), and too low in 2. On the same structures the error was 0.26 eV (30%) in HSE06-D3(BJ), 0.28 eV (33%) in rev-vdW-DF2, 0.48 eV (56%) in RPBE. Of 5 differences over 0.3 eV between those cases, r²SCAN+rVV10 had the right sign in 3, and was off by 0.45 eV (55%) on average. One reference was measured in supercritical CO₂, and one is our slope through two measured rates. No barrier of a metal precursor, or on a nitride, was checked. As a rough test of energies, one molecule's ligand exchanges in r²SCAN+rVV10 released this share of a whole cycle's measured heat, which includes the film's condensation: 72% for Al₂O₃. RPBE has no dispersion term, so can put a state that dispersion binds, as it does a large adsorbed molecule, far too high. The methods' agreement is therefore also counted without it."}, {"for": ["Ge(100)-(2×1), with one H on each dimer atom", "Ge(111), with one H on each top Ge atom", "Si(100)-(2×1), with one H on each dimer atom", "Si₀.₅Ge₀.₅(100)-(2×1), with one H on each dimer atom"], "about": "Plane-wave PAW DFT on slabs in the DFT code, with no zero-point terms. A learned potential proposed the structures, r²SCAN+rVV10 converged them, and any other method is a single point on those. This sort of step hasn't been checked against measurements. Where 17 of our saddles' energies from the gas were set against experiments, mostly for small molecules on silicon and metals, r²SCAN+rVV10 was off by 0.38 eV on average (70% of their mean size), and too low in 16. On the same structures the error was 0.30 eV (55%) in rev-vdW-DF2, 0.28 eV (51%) in RPBE. RPBE has no dispersion term, so can put a state that dispersion binds, as it does a large adsorbed molecule, far too high. The methods' agreement is therefore also counted without it. A value “on a cluster” is a hybrid's on the slab, corrected to the named method on a cluster that is cut from it, and so isn't independent of that hybrid's."}, {"for": ["Ge(100)-(2×1), with one SH and one H on each dimer, and every SH on the same side of the row", "Si(100)-(2×1), with one NH₂ and one H on each dimer, and every NH₂ on the same side of the row", "Si₀.₅Ge₀.₅(100), with OH on each dimer's Si and H on its Ge, on alternate sides of the row", "α-cristobalite SiO₂(101) with 4.9 single silanols per nm²", "α-quartz SiO₂(0001) with 9.7 geminal silanols per nm²", "α-quartz SiO₂(10-10) with 7.6 vicinal silanols per nm²", "β-Si₃N₄(0001) with 6.0 NH₂ and 6.0 NH per nm²"], "about": "Plane-wave PAW DFT on slabs in the DFT code, with no zero-point terms. A learned potential proposed the structures, r²SCAN+rVV10 converged them, and any other method is a single point on those. This sort of step missed our check against measurements. Against 4 measured apparent activation energies, of silanes with silica's OH and of water with Al–CH₃, with zero-point terms added, r²SCAN+rVV10 was off by 0.27 eV on average (31% of their mean size), and too low in 2. On the same structures the error was 0.26 eV (30%) in HSE06-D3(BJ), 0.28 eV (33%) in rev-vdW-DF2, 0.48 eV (56%) in RPBE. Of 5 differences over 0.3 eV between those cases, r²SCAN+rVV10 had the right sign in 3, and was off by 0.45 eV (55%) on average. One reference was measured in supercritical CO₂, and one is our slope through two measured rates. No barrier of a metal precursor, or on a nitride, was checked. As a rough test of energies, one molecule's ligand exchanges in r²SCAN+rVV10 released this share of a whole cycle's measured heat, which includes the film's condensation: 72% for Al₂O₃. RPBE has no dispersion term, so can put a state that dispersion binds, as it does a large adsorbed molecule, far too high. The methods' agreement is therefore also counted without it. A value “on a cluster” is a hybrid's on the slab, corrected to the named method on a cluster that is cut from it, and so isn't independent of that hybrid's."}], "members": [{"member": "AlN(10-10), with one OH on each top Al and one H on each top N", "r²SCAN+rVV10": 0.59, "HSE06-D3(BJ)": 0.67, "rev-vdW-DF2": 0.59, "RPBE": 0.64, "ωB97M-V": 0.74}, {"member": "GaAs(110), with one OH on each top Ga and one H on each top As", "r²SCAN+rVV10": 0.71, "HSE06-D3(BJ)": 0.8, "rev-vdW-DF2": 0.69, "RPBE": 0.69, "ωB97M-V": 0.89}, {"member": "GaN(0001), with OH on three in four of the top Ga atoms and H₂O on the rest", "note": "Its own record lists a doubt.", "r²SCAN+rVV10": 0.27, "HSE06-D3(BJ)": 0.33, "rev-vdW-DF2": 0.3, "RPBE": 0.43, "ωB97M-V": 0.44}, {"member": "Ge(100)-(2×1), with one H on each dimer atom", "r²SCAN+rVV10": 0.84, "CCSD(T) on a cluster": 1.11, "HSE06-D3(BJ)": 0.89, "rev-vdW-DF2": 0.78, "RPBE": 0.9, "ωB97M-V": 1.18}, {"member": "Ge(100)-(2×1), with one OH and one H on each dimer, and every OH on the same side of the row", "r²SCAN+rVV10": 0.79, "HSE06-D3(BJ)": 0.86, "rev-vdW-DF2": 0.74, "RPBE": 0.46, "ωB97M-V": 1.03}, {"member": "Ge(100)-(2×1), with one SH and one H on each dimer, and every SH on the same side of the row", "r²SCAN+rVV10": 0.6, "CCSD(T) on a cluster": 0.82, "HSE06-D3(BJ)": 0.67, "rev-vdW-DF2": 0.59, "RPBE": 0.54, "ωB97M-V": 0.85}, {"member": "Ge(111), with one H on each top Ge atom", "r²SCAN+rVV10": 0.89, "CCSD(T) on a cluster": 1.14, "HSE06-D3(BJ)": 0.96, "rev-vdW-DF2": 0.85, "RPBE": 1.1, "ωB97M-V": 1.2}, {"member": "Si(100)-(2×1), with one H on each dimer atom", "r²SCAN+rVV10": 1.02, "CCSD(T) on a cluster": 1.32, "HSE06-D3(BJ)": 1.07, "rev-vdW-DF2": 1.0, "RPBE": 1.16, "ωB97M-V": 1.37}, {"member": "Si(100)-(2×1), with one NH₂ and one H on each dimer, and every NH₂ on the same side of the row", "r²SCAN+rVV10": 0.99, "CCSD(T) on a cluster": 1.23, "HSE06-D3(BJ)": 1.09, "rev-vdW-DF2": 0.97, "RPBE": 0.92, "ωB97M-V": 1.24}, {"member": "Si₀.₅Ge₀.₅(100), with OH on each dimer's Si and H on its Ge, on alternate sides of the row", "r²SCAN+rVV10": 0.73, "CCSD(T) on a cluster": 0.96, "HSE06-D3(BJ)": 0.81, "rev-vdW-DF2": 0.68, "RPBE": 0.72, "ωB97M-V": 0.95}, {"member": "Si₀.₅Ge₀.₅(100)-(2×1), with one H on each dimer atom", "r²SCAN+rVV10": 1.03, "CCSD(T) on a cluster": 1.32, "HSE06-D3(BJ)": 1.08, "rev-vdW-DF2": 1.01, "RPBE": 1.2, "ωB97M-V": 1.37}, {"member": "TiN(111), with a full layer of NH in the places of the next N", "r²SCAN+rVV10": 0.81, "rev-vdW-DF2": 0.82, "RPBE": 1.02}, {"member": "TiN(111), with a full layer of O in the places of the next N, and H on one O in three", "r²SCAN+rVV10": 0.3, "rev-vdW-DF2": 0.27, "RPBE": 0.36}, {"member": "amorphous Al₂O₃ with 7.2 OH per nm²", "note": "Its value was withheld."}, {"member": "hydroxylated anatase TiO₂(001), with 4.7 terminal OH per nm²", "note": "Its own record lists a doubt.", "r²SCAN+rVV10": 0.37, "HSE06-D3(BJ)": 0.48, "rev-vdW-DF2": 0.32, "RPBE": 0.4, "ωB97M-V": 0.65}, {"member": "hydroxylated bixbyite In₂O₃(111), with 3.4 bridging OH per nm²", "note": "Its own record lists a doubt. Its largest rise ends at a product far above its lowest.", "r²SCAN+rVV10": 0.78, "HSE06-D3(BJ)": 0.89, "rev-vdW-DF2": 0.59, "RPBE": 0.47, "ωB97M-V": 1.05}, {"member": "hydroxylated bixbyite Y₂O₃(111), with 3.1 bridging OH per nm²", "r²SCAN+rVV10": 1.28, "HSE06-D3(BJ)": 1.41, "rev-vdW-DF2": 1.11, "RPBE": 0.93, "ωB97M-V": 1.52}, {"member": "hydroxylated hexagonal La₂O₃(0001), with 10.0 OH per nm²", "note": "Its own record lists a doubt.", "r²SCAN+rVV10": 0.71, "HSE06-D3(BJ)": 0.82, "rev-vdW-DF2": 0.75, "RPBE": 0.97, "ωB97M-V": 0.85}, {"member": "hydroxylated monoclinic HfO₂(-111), with 2.3 terminal OH and 2.3 bridging OH per nm²", "r²SCAN+rVV10": 0.69, "HSE06-D3(BJ)": 0.73, "rev-vdW-DF2": 0.66, "RPBE": 0.77, "ωB97M-V": 0.85}, {"member": "hydroxylated monoclinic HfO₂(-111), with 2.3 terminal OH, 2.3 bridging OH and 2.3 H₂O per nm²", "note": "Its own record lists a doubt.", "r²SCAN+rVV10": 0.58, "HSE06-D3(BJ)": 0.68, "rev-vdW-DF2": 0.55, "RPBE": 0.51, "ωB97M-V": 0.74}, {"member": "hydroxylated monoclinic ZrO₂(-111), with 2.3 terminal OH, 2.3 bridging OH and 2.3 H₂O per nm²", "note": "Its own record lists a doubt.", "r²SCAN+rVV10": 0.61, "HSE06-D3(BJ)": 0.7, "rev-vdW-DF2": 0.57, "RPBE": 0.53, "ωB97M-V": 0.77}, {"member": "hydroxylated rutile SnO₂(110), with 4.7 terminal OH and 4.7 bridging OH per nm²", "note": "Its own record lists a doubt.", "r²SCAN+rVV10": 0.2, "HSE06-D3(BJ)": 0.25, "rev-vdW-DF2": 0.26, "RPBE": 0.5}, {"member": "hydroxylated wurtzite ZnO(0001), with 5.6 bridging OH per nm²", "note": "Its own record lists a doubt. Its barrier is out of a deeper well, in which a ligand has passed to the surface.", "r²SCAN+rVV10": 0.8, "HSE06-D3(BJ)": 0.88, "rev-vdW-DF2": 0.75, "RPBE": 0.82, "ωB97M-V": 0.99}, {"member": "hydroxylated wurtzite ZnO(10-10), with 3.0 terminal OH, 3.0 bridging OH and 3.0 H₂O per nm²", "note": "Its own record lists a doubt.", "r²SCAN+rVV10": 0.58, "HSE06-D3(BJ)": 0.68, "rev-vdW-DF2": 0.56, "RPBE": 0.5}, {"member": "hydroxylated α-Al₂O₃(0001), with 15.3 bridging OH per nm²", "r²SCAN+rVV10": 1.01, "HSE06-D3(BJ)": 1.11, "rev-vdW-DF2": 1.03, "RPBE": 1.23, "ωB97M-V": 1.19}, {"member": "zinc-blende ZnS(110), with one H₂S for each top Zn, a third of them split into SH and H", "r²SCAN+rVV10": 0.25, "HSE06-D3(BJ)": 0.29, "rev-vdW-DF2": 0.24, "RPBE": 0.21, "ωB97M-V": 0.46}, {"member": "α-cristobalite SiO₂(101) with 4.9 single silanols per nm²", "r²SCAN+rVV10": 0.55, "CCSD(T) on a cluster": 0.75, "HSE06-D3(BJ)": 0.68, "rev-vdW-DF2": 0.55, "RPBE": 0.65, "ωB97M-V": 0.72}, {"member": "α-quartz SiO₂(0001) with 9.7 geminal silanols per nm²", "r²SCAN+rVV10": 0.53, "CCSD(T) on a cluster": 0.69, "HSE06-D3(BJ)": 0.57, "rev-vdW-DF2": 0.46, "RPBE": 0.45, "ωB97M-V": 0.68}, {"member": "α-quartz SiO₂(10-10) with 7.6 vicinal silanols per nm²", "r²SCAN+rVV10": 0.37, "CCSD(T) on a cluster": 0.61, "HSE06-D3(BJ)": 0.48, "rev-vdW-DF2": 0.3, "RPBE": 0.42, "ωB97M-V": 0.58}, {"member": "β-Si₃N₄(0001) with 6.0 NH₂ and 6.0 NH per nm²", "r²SCAN+rVV10": 1.33, "CCSD(T) on a cluster": 1.54, "HSE06-D3(BJ)": 1.39, "rev-vdW-DF2": 1.26, "RPBE": 1.34, "ωB97M-V": 1.54}, {"member": "θ-TaN(0001), with a full layer of NH in the places of the next N", "note": "Its own record lists a doubt.", "r²SCAN+rVV10": 0.9, "rev-vdW-DF2": 0.95, "RPBE": 1.23}], "agreement": {"margin": 0.03, "all methods but RPBE and CCSD(T) on a cluster": {"on_each_member's_sign": {"agree": 30, "disagree": 0}, "on_each_pair's_order": {"agree": 366, "disagree": 9, "too_close_to_tell": 60}}, "all methods": {"on_each_member's_sign": {"agree": 30, "disagree": 0}, "on_each_pair's_order": {"agree": 325, "disagree": 51, "too_close_to_tell": 59}}, "rev-vdW-DF2 against r²SCAN+rVV10": {"on_each_member's_sign": {"agree": 30, "disagree": 0}, "on_each_pair's_order": {"agree": 379, "disagree": 4, "too_close_to_tell": 52}, "mean_difference": -0.0303, "mean_absolute_difference_as_percent_of_the_mean_size": 6.3, "mean_absolute_difference_in_changes_between_members_as_percent_of_their_mean_size": 17.1}, "HSE06-D3(BJ) against r²SCAN+rVV10": {"on_each_member's_sign": {"agree": 27, "disagree": 0}, "on_each_pair's_order": {"agree": 314, "disagree": 0, "too_close_to_tell": 37}, "mean_difference": 0.0804, "mean_absolute_difference_as_percent_of_the_mean_size": 11.4, "mean_absolute_difference_in_changes_between_members_as_percent_of_their_mean_size": 9.7}, "ωB97M-V against r²SCAN+rVV10": {"on_each_member's_sign": {"agree": 25, "disagree": 0}, "on_each_pair's_order": {"agree": 269, "disagree": 0, "too_close_to_tell": 31}, "mean_difference": 0.221, "mean_absolute_difference_as_percent_of_the_mean_size": 30.2, "mean_absolute_difference_in_changes_between_members_as_percent_of_their_mean_size": 22.8}, "RPBE against r²SCAN+rVV10": {"on_each_member's_sign": {"agree": 30, "disagree": 0}, "on_each_pair's_order": {"agree": 340, "disagree": 43, "too_close_to_tell": 52}, "mean_difference": 0.032, "mean_absolute_difference_as_percent_of_the_mean_size": 18.8, "mean_absolute_difference_in_changes_between_members_as_percent_of_their_mean_size": 58.0}, "CCSD(T) on a cluster against r²SCAN+rVV10": {"on_each_member's_sign": {"agree": 11, "disagree": 0}, "on_each_pair's_order": {"agree": 51, "disagree": 0, "too_close_to_tell": 4}, "mean_difference": 0.237, "mean_absolute_difference_as_percent_of_the_mean_size": 29.4, "mean_absolute_difference_in_changes_between_members_as_percent_of_their_mean_size": 14.3}}}, {"quantity": "the largest rise on the whole way from the reactants to the products, any desorption included, in eV", "methods_and_checks": [{"for": ["AlN(10-10), with one OH on each top Al and one H on each top N", "GaAs(110), with one OH on each top Ga and one H on each top As", "GaN(0001), with OH on three in four of the top Ga atoms and H₂O on the rest", "Ge(100)-(2×1), with one OH and one H on each dimer, and every OH on the same side of the row", "TiN(111), with a full layer of NH in the places of the next N", "TiN(111), with a full layer of O in the places of the next N, and H on one O in three", "amorphous Al₂O₃ with 7.2 OH per nm²", "hydroxylated anatase TiO₂(001), with 4.7 terminal OH per nm²", "hydroxylated bixbyite In₂O₃(111), with 3.4 bridging OH per nm²", "hydroxylated bixbyite Y₂O₃(111), with 3.1 bridging OH per nm²", "hydroxylated hexagonal La₂O₃(0001), with 10.0 OH per nm²", "hydroxylated monoclinic HfO₂(-111), with 2.3 terminal OH and 2.3 bridging OH per nm²", "hydroxylated monoclinic HfO₂(-111), with 2.3 terminal OH, 2.3 bridging OH and 2.3 H₂O per nm²", "hydroxylated monoclinic ZrO₂(-111), with 2.3 terminal OH, 2.3 bridging OH and 2.3 H₂O per nm²", "hydroxylated rutile SnO₂(110), with 4.7 terminal OH and 4.7 bridging OH per nm²", "hydroxylated wurtzite ZnO(0001), with 5.6 bridging OH per nm²", "hydroxylated wurtzite ZnO(10-10), with 3.0 terminal OH, 3.0 bridging OH and 3.0 H₂O per nm²", "hydroxylated α-Al₂O₃(0001), with 15.3 bridging OH per nm²", "zinc-blende ZnS(110), with one H₂S for each top Zn, a third of them split into SH and H", "θ-TaN(0001), with a full layer of NH in the places of the next N"], "about": "Plane-wave PAW DFT on slabs in the DFT code, with no zero-point terms. A learned potential proposed the structures, r²SCAN+rVV10 converged them, and any other method is a single point on those. This sort of step missed our check against measurements. Against 4 measured apparent activation energies, of silanes with silica's OH and of water with Al–CH₃, with zero-point terms added, r²SCAN+rVV10 was off by 0.27 eV on average (31% of their mean size), and too low in 2. On the same structures the error was 0.26 eV (30%) in HSE06-D3(BJ), 0.28 eV (33%) in rev-vdW-DF2, 0.48 eV (56%) in RPBE. Of 5 differences over 0.3 eV between those cases, r²SCAN+rVV10 had the right sign in 3, and was off by 0.45 eV (55%) on average. One reference was measured in supercritical CO₂, and one is our slope through two measured rates. No barrier of a metal precursor, or on a nitride, was checked. As a rough test of energies, one molecule's ligand exchanges in r²SCAN+rVV10 released this share of a whole cycle's measured heat, which includes the film's condensation: 72% for Al₂O₃. RPBE has no dispersion term, so can put a state that dispersion binds, as it does a large adsorbed molecule, far too high. The methods' agreement is therefore also counted without it."}, {"for": ["Ge(100)-(2×1), with one H on each dimer atom", "Ge(111), with one H on each top Ge atom", "Si(100)-(2×1), with one H on each dimer atom", "Si₀.₅Ge₀.₅(100)-(2×1), with one H on each dimer atom"], "about": "Plane-wave PAW DFT on slabs in the DFT code, with no zero-point terms. A learned potential proposed the structures, r²SCAN+rVV10 converged them, and any other method is a single point on those. This sort of step hasn't been checked against measurements. Where 17 of our saddles' energies from the gas were set against experiments, mostly for small molecules on silicon and metals, r²SCAN+rVV10 was off by 0.38 eV on average (70% of their mean size), and too low in 16. On the same structures the error was 0.30 eV (55%) in rev-vdW-DF2, 0.28 eV (51%) in RPBE. RPBE has no dispersion term, so can put a state that dispersion binds, as it does a large adsorbed molecule, far too high. The methods' agreement is therefore also counted without it. A value “on a cluster” is a hybrid's on the slab, corrected to the named method on a cluster that is cut from it, and so isn't independent of that hybrid's."}, {"for": ["Ge(100)-(2×1), with one SH and one H on each dimer, and every SH on the same side of the row", "Si(100)-(2×1), with one NH₂ and one H on each dimer, and every NH₂ on the same side of the row", "Si₀.₅Ge₀.₅(100), with OH on each dimer's Si and H on its Ge, on alternate sides of the row", "α-cristobalite SiO₂(101) with 4.9 single silanols per nm²", "α-quartz SiO₂(0001) with 9.7 geminal silanols per nm²", "α-quartz SiO₂(10-10) with 7.6 vicinal silanols per nm²", "β-Si₃N₄(0001) with 6.0 NH₂ and 6.0 NH per nm²"], "about": "Plane-wave PAW DFT on slabs in the DFT code, with no zero-point terms. A learned potential proposed the structures, r²SCAN+rVV10 converged them, and any other method is a single point on those. This sort of step missed our check against measurements. Against 4 measured apparent activation energies, of silanes with silica's OH and of water with Al–CH₃, with zero-point terms added, r²SCAN+rVV10 was off by 0.27 eV on average (31% of their mean size), and too low in 2. On the same structures the error was 0.26 eV (30%) in HSE06-D3(BJ), 0.28 eV (33%) in rev-vdW-DF2, 0.48 eV (56%) in RPBE. Of 5 differences over 0.3 eV between those cases, r²SCAN+rVV10 had the right sign in 3, and was off by 0.45 eV (55%) on average. One reference was measured in supercritical CO₂, and one is our slope through two measured rates. No barrier of a metal precursor, or on a nitride, was checked. As a rough test of energies, one molecule's ligand exchanges in r²SCAN+rVV10 released this share of a whole cycle's measured heat, which includes the film's condensation: 72% for Al₂O₃. RPBE has no dispersion term, so can put a state that dispersion binds, as it does a large adsorbed molecule, far too high. The methods' agreement is therefore also counted without it. A value “on a cluster” is a hybrid's on the slab, corrected to the named method on a cluster that is cut from it, and so isn't independent of that hybrid's."}], "members": [{"member": "AlN(10-10), with one OH on each top Al and one H on each top N", "r²SCAN+rVV10": 0.59, "HSE06-D3(BJ)": 0.67, "rev-vdW-DF2": 0.59, "RPBE": 0.78, "ωB97M-V": 0.74}, {"member": "GaAs(110), with one OH on each top Ga and one H on each top As", "r²SCAN+rVV10": 0.71, "HSE06-D3(BJ)": 0.8, "rev-vdW-DF2": 0.69, "RPBE": 0.69, "ωB97M-V": 0.89}, {"member": "GaN(0001), with OH on three in four of the top Ga atoms and H₂O on the rest", "note": "Its own record lists a doubt.", "r²SCAN+rVV10": 0.27, "HSE06-D3(BJ)": 0.33, "rev-vdW-DF2": 0.3, "RPBE": 0.64, "ωB97M-V": 0.44}, {"member": "Ge(100)-(2×1), with one H on each dimer atom", "r²SCAN+rVV10": 0.84, "CCSD(T) on a cluster": 1.11, "HSE06-D3(BJ)": 0.89, "rev-vdW-DF2": 0.78, "RPBE": 1.26, "ωB97M-V": 1.18}, {"member": "Ge(100)-(2×1), with one OH and one H on each dimer, and every OH on the same side of the row", "r²SCAN+rVV10": 0.79, "HSE06-D3(BJ)": 0.86, "rev-vdW-DF2": 0.74, "RPBE": 0.61, "ωB97M-V": 1.03}, {"member": "Ge(100)-(2×1), with one SH and one H on each dimer, and every SH on the same side of the row", "r²SCAN+rVV10": 0.6, "CCSD(T) on a cluster": 0.82, "HSE06-D3(BJ)": 0.67, "rev-vdW-DF2": 0.59, "RPBE": 0.76, "ωB97M-V": 0.85}, {"member": "Ge(111), with one H on each top Ge atom", "r²SCAN+rVV10": 0.89, "CCSD(T) on a cluster": 1.14, "HSE06-D3(BJ)": 0.96, "rev-vdW-DF2": 0.85, "RPBE": 1.27, "ωB97M-V": 1.2}, {"member": "Si(100)-(2×1), with one H on each dimer atom", "r²SCAN+rVV10": 1.02, "CCSD(T) on a cluster": 1.32, "HSE06-D3(BJ)": 1.07, "rev-vdW-DF2": 1.0, "RPBE": 1.43, "ωB97M-V": 1.37}, {"member": "Si(100)-(2×1), with one NH₂ and one H on each dimer, and every NH₂ on the same side of the row", "r²SCAN+rVV10": 0.99, "CCSD(T) on a cluster": 1.23, "HSE06-D3(BJ)": 1.09, "rev-vdW-DF2": 0.97, "RPBE": 0.92, "ωB97M-V": 1.24}, {"member": "Si₀.₅Ge₀.₅(100), with OH on each dimer's Si and H on its Ge, on alternate sides of the row", "r²SCAN+rVV10": 0.73, "CCSD(T) on a cluster": 0.96, "HSE06-D3(BJ)": 0.81, "rev-vdW-DF2": 0.68, "RPBE": 0.72, "ωB97M-V": 0.95}, {"member": "Si₀.₅Ge₀.₅(100)-(2×1), with one H on each dimer atom", "r²SCAN+rVV10": 1.03, "CCSD(T) on a cluster": 1.32, "HSE06-D3(BJ)": 1.08, "rev-vdW-DF2": 1.01, "RPBE": 1.53, "ωB97M-V": 1.37}, {"member": "TiN(111), with a full layer of NH in the places of the next N", "r²SCAN+rVV10": 0.81, "rev-vdW-DF2": 0.82, "RPBE": 1.55}, {"member": "TiN(111), with a full layer of O in the places of the next N, and H on one O in three", "r²SCAN+rVV10": 0.3, "rev-vdW-DF2": 0.27, "RPBE": 0.36}, {"member": "amorphous Al₂O₃ with 7.2 OH per nm²", "note": "Its value was withheld."}, {"member": "hydroxylated anatase TiO₂(001), with 4.7 terminal OH per nm²", "note": "Its own record lists a doubt.", "r²SCAN+rVV10": 0.37, "HSE06-D3(BJ)": 0.48, "rev-vdW-DF2": 0.32, "RPBE": 0.4, "ωB97M-V": 0.65}, {"member": "hydroxylated bixbyite In₂O₃(111), with 3.4 bridging OH per nm²", "note": "Its own record lists a doubt. Its largest rise ends at a product far above its lowest.", "r²SCAN+rVV10": 0.79, "HSE06-D3(BJ)": 0.89, "rev-vdW-DF2": 0.65, "RPBE": 0.47, "ωB97M-V": 1.05}, {"member": "hydroxylated bixbyite Y₂O₃(111), with 3.1 bridging OH per nm²", "r²SCAN+rVV10": 1.28, "HSE06-D3(BJ)": 1.41, "rev-vdW-DF2": 1.11, "RPBE": 0.93, "ωB97M-V": 1.52}, {"member": "hydroxylated hexagonal La₂O₃(0001), with 10.0 OH per nm²", "note": "Its own record lists a doubt.", "r²SCAN+rVV10": 0.71, "HSE06-D3(BJ)": 0.82, "rev-vdW-DF2": 0.75, "RPBE": 0.97, "ωB97M-V": 0.85}, {"member": "hydroxylated monoclinic HfO₂(-111), with 2.3 terminal OH and 2.3 bridging OH per nm²", "r²SCAN+rVV10": 0.69, "HSE06-D3(BJ)": 0.73, "rev-vdW-DF2": 0.66, "RPBE": 1.1, "ωB97M-V": 0.85}, {"member": "hydroxylated monoclinic HfO₂(-111), with 2.3 terminal OH, 2.3 bridging OH and 2.3 H₂O per nm²", "note": "Its own record lists a doubt.", "r²SCAN+rVV10": 0.58, "HSE06-D3(BJ)": 0.68, "rev-vdW-DF2": 0.55, "RPBE": 0.85, "ωB97M-V": 0.74}, {"member": "hydroxylated monoclinic ZrO₂(-111), with 2.3 terminal OH, 2.3 bridging OH and 2.3 H₂O per nm²", "note": "Its own record lists a doubt.", "r²SCAN+rVV10": 0.61, "HSE06-D3(BJ)": 0.7, "rev-vdW-DF2": 0.57, "RPBE": 0.82, "ωB97M-V": 0.77}, {"member": "hydroxylated rutile SnO₂(110), with 4.7 terminal OH and 4.7 bridging OH per nm²", "note": "Its own record lists a doubt.", "r²SCAN+rVV10": 0.2, "HSE06-D3(BJ)": 0.25, "rev-vdW-DF2": 0.26, "RPBE": 0.66}, {"member": "hydroxylated wurtzite ZnO(0001), with 5.6 bridging OH per nm²", "note": "Its own record lists a doubt. Its barrier is out of a deeper well, in which a ligand has passed to the surface.", "r²SCAN+rVV10": 0.8, "HSE06-D3(BJ)": 0.88, "rev-vdW-DF2": 0.75, "RPBE": 0.82, "ωB97M-V": 0.99}, {"member": "hydroxylated wurtzite ZnO(10-10), with 3.0 terminal OH, 3.0 bridging OH and 3.0 H₂O per nm²", "note": "Its own record lists a doubt.", "r²SCAN+rVV10": 0.58, "HSE06-D3(BJ)": 0.68, "rev-vdW-DF2": 0.56, "RPBE": 0.66}, {"member": "hydroxylated α-Al₂O₃(0001), with 15.3 bridging OH per nm²", "r²SCAN+rVV10": 1.01, "HSE06-D3(BJ)": 1.11, "rev-vdW-DF2": 1.03, "RPBE": 1.23, "ωB97M-V": 1.19}, {"member": "zinc-blende ZnS(110), with one H₂S for each top Zn, a third of them split into SH and H", "r²SCAN+rVV10": 0.25, "HSE06-D3(BJ)": 0.29, "rev-vdW-DF2": 0.24, "RPBE": 0.4, "ωB97M-V": 0.46}, {"member": "α-cristobalite SiO₂(101) with 4.9 single silanols per nm²", "r²SCAN+rVV10": 0.55, "CCSD(T) on a cluster": 0.75, "HSE06-D3(BJ)": 0.68, "rev-vdW-DF2": 0.55, "RPBE": 0.69, "ωB97M-V": 0.72}, {"member": "α-quartz SiO₂(0001) with 9.7 geminal silanols per nm²", "r²SCAN+rVV10": 0.53, "CCSD(T) on a cluster": 0.69, "HSE06-D3(BJ)": 0.57, "rev-vdW-DF2": 0.46, "RPBE": 0.8, "ωB97M-V": 0.68}, {"member": "α-quartz SiO₂(10-10) with 7.6 vicinal silanols per nm²", "r²SCAN+rVV10": 0.37, "CCSD(T) on a cluster": 0.61, "HSE06-D3(BJ)": 0.48, "rev-vdW-DF2": 0.3, "RPBE": 0.61, "ωB97M-V": 0.58}, {"member": "β-Si₃N₄(0001) with 6.0 NH₂ and 6.0 NH per nm²", "r²SCAN+rVV10": 1.33, "CCSD(T) on a cluster": 1.54, "HSE06-D3(BJ)": 1.39, "rev-vdW-DF2": 1.26, "RPBE": 1.34, "ωB97M-V": 1.54}, {"member": "θ-TaN(0001), with a full layer of NH in the places of the next N", "note": "Its own record lists a doubt.", "r²SCAN+rVV10": 0.9, "rev-vdW-DF2": 0.95, "RPBE": 1.76}], "agreement": {"margin": 0.03, "all methods but RPBE and CCSD(T) on a cluster": {"on_each_member's_sign": {"agree": 30, "disagree": 0}, "on_each_pair's_order": {"agree": 370, "disagree": 7, "too_close_to_tell": 58}}, "all methods": {"on_each_member's_sign": {"agree": 30, "disagree": 0}, "on_each_pair's_order": {"agree": 293, "disagree": 86, "too_close_to_tell": 56}}, "rev-vdW-DF2 against r²SCAN+rVV10": {"on_each_member's_sign": {"agree": 30, "disagree": 0}, "on_each_pair's_order": {"agree": 383, "disagree": 2, "too_close_to_tell": 50}, "mean_difference": -0.0287, "mean_absolute_difference_as_percent_of_the_mean_size": 6.1, "mean_absolute_difference_in_changes_between_members_as_percent_of_their_mean_size": 16.1}, "HSE06-D3(BJ) against r²SCAN+rVV10": {"on_each_member's_sign": {"agree": 27, "disagree": 0}, "on_each_pair's_order": {"agree": 314, "disagree": 0, "too_close_to_tell": 37}, "mean_difference": 0.08, "mean_absolute_difference_as_percent_of_the_mean_size": 11.3, "mean_absolute_difference_in_changes_between_members_as_percent_of_their_mean_size": 9.6}, "ωB97M-V against r²SCAN+rVV10": {"on_each_member's_sign": {"agree": 25, "disagree": 0}, "on_each_pair's_order": {"agree": 269, "disagree": 0, "too_close_to_tell": 31}, "mean_difference": 0.221, "mean_absolute_difference_as_percent_of_the_mean_size": 30.1, "mean_absolute_difference_in_changes_between_members_as_percent_of_their_mean_size": 22.6}, "RPBE against r²SCAN+rVV10": {"on_each_member's_sign": {"agree": 30, "disagree": 0}, "on_each_pair's_order": {"agree": 307, "disagree": 73, "too_close_to_tell": 55}, "mean_difference": 0.197, "mean_absolute_difference_as_percent_of_the_mean_size": 37.0, "mean_absolute_difference_in_changes_between_members_as_percent_of_their_mean_size": 92.5}, "CCSD(T) on a cluster against r²SCAN+rVV10": {"on_each_member's_sign": {"agree": 11, "disagree": 0}, "on_each_pair's_order": {"agree": 51, "disagree": 0, "too_close_to_tell": 4}, "mean_difference": 0.237, "mean_absolute_difference_as_percent_of_the_mean_size": 29.4, "mean_absolute_difference_in_changes_between_members_as_percent_of_their_mean_size": 14.3}}}, {"quantity": "the saddle's energy from the gas, in eV"}, {"quantity": "the adsorption energy, in eV"}, {"quantity": "the reaction energy, in eV", "methods_and_checks": [{"for": ["AlN(10-10), with one OH on each top Al and one H on each top N", "GaAs(110), with one OH on each top Ga and one H on each top As", "GaN(0001), with OH on three in four of the top Ga atoms and H₂O on the rest", "Ge(100)-(2×1), with one OH and one H on each dimer, and every OH on the same side of the row", "TiN(111), with a full layer of NH in the places of the next N", "TiN(111), with a full layer of O in the places of the next N, and H on one O in three", "amorphous Al₂O₃ with 7.2 OH per nm²", "hydroxylated anatase TiO₂(001), with 4.7 terminal OH per nm²", "hydroxylated bixbyite In₂O₃(111), with 3.4 bridging OH per nm²", "hydroxylated bixbyite Y₂O₃(111), with 3.1 bridging OH per nm²", "hydroxylated hexagonal La₂O₃(0001), with 10.0 OH per nm²", "hydroxylated monoclinic HfO₂(-111), with 2.3 terminal OH and 2.3 bridging OH per nm²", "hydroxylated monoclinic HfO₂(-111), with 2.3 terminal OH, 2.3 bridging OH and 2.3 H₂O per nm²", "hydroxylated monoclinic ZrO₂(-111), with 2.3 terminal OH, 2.3 bridging OH and 2.3 H₂O per nm²", "hydroxylated rutile SnO₂(110), with 4.7 terminal OH and 4.7 bridging OH per nm²", "hydroxylated wurtzite ZnO(0001), with 5.6 bridging OH per nm²", "hydroxylated wurtzite ZnO(10-10), with 3.0 terminal OH, 3.0 bridging OH and 3.0 H₂O per nm²", "hydroxylated α-Al₂O₃(0001), with 15.3 bridging OH per nm²", "zinc-blende ZnS(110), with one H₂S for each top Zn, a third of them split into SH and H", "θ-TaN(0001), with a full layer of NH in the places of the next N"], "about": "Plane-wave PAW DFT on slabs in the DFT code, with no zero-point terms. A learned potential proposed the structures, r²SCAN+rVV10 converged them, and any other method is a single point on those. This sort of step missed our check against measurements. Against 4 measured apparent activation energies, of silanes with silica's OH and of water with Al–CH₃, with zero-point terms added, r²SCAN+rVV10 was off by 0.27 eV on average (31% of their mean size), and too low in 2. On the same structures the error was 0.26 eV (30%) in HSE06-D3(BJ), 0.28 eV (33%) in rev-vdW-DF2, 0.48 eV (56%) in RPBE. Of 5 differences over 0.3 eV between those cases, r²SCAN+rVV10 had the right sign in 3, and was off by 0.45 eV (55%) on average. One reference was measured in supercritical CO₂, and one is our slope through two measured rates. No barrier of a metal precursor, or on a nitride, was checked. As a rough test of energies, one molecule's ligand exchanges in r²SCAN+rVV10 released this share of a whole cycle's measured heat, which includes the film's condensation: 72% for Al₂O₃. RPBE has no dispersion term, so can put a state that dispersion binds, as it does a large adsorbed molecule, far too high. The methods' agreement is therefore also counted without it."}, {"for": ["Ge(100)-(2×1), with one H on each dimer atom", "Ge(111), with one H on each top Ge atom", "Si(100)-(2×1), with one H on each dimer atom", "Si₀.₅Ge₀.₅(100)-(2×1), with one H on each dimer atom"], "about": "Plane-wave PAW DFT on slabs in the DFT code, with no zero-point terms. A learned potential proposed the structures, r²SCAN+rVV10 converged them, and any other method is a single point on those. This sort of step hasn't been checked against measurements. Where 17 of our saddles' energies from the gas were set against experiments, mostly for small molecules on silicon and metals, r²SCAN+rVV10 was off by 0.38 eV on average (70% of their mean size), and too low in 16. On the same structures the error was 0.30 eV (55%) in rev-vdW-DF2, 0.28 eV (51%) in RPBE. RPBE has no dispersion term, so can put a state that dispersion binds, as it does a large adsorbed molecule, far too high. The methods' agreement is therefore also counted without it. A value “on a cluster” is a hybrid's on the slab, corrected to the named method on a cluster that is cut from it, and so isn't independent of that hybrid's."}, {"for": ["Ge(100)-(2×1), with one SH and one H on each dimer, and every SH on the same side of the row", "Si(100)-(2×1), with one NH₂ and one H on each dimer, and every NH₂ on the same side of the row", "Si₀.₅Ge₀.₅(100), with OH on each dimer's Si and H on its Ge, on alternate sides of the row", "α-cristobalite SiO₂(101) with 4.9 single silanols per nm²", "α-quartz SiO₂(0001) with 9.7 geminal silanols per nm²", "α-quartz SiO₂(10-10) with 7.6 vicinal silanols per nm²", "β-Si₃N₄(0001) with 6.0 NH₂ and 6.0 NH per nm²"], "about": "Plane-wave PAW DFT on slabs in the DFT code, with no zero-point terms. A learned potential proposed the structures, r²SCAN+rVV10 converged them, and any other method is a single point on those. This sort of step missed our check against measurements. Against 4 measured apparent activation energies, of silanes with silica's OH and of water with Al–CH₃, with zero-point terms added, r²SCAN+rVV10 was off by 0.27 eV on average (31% of their mean size), and too low in 2. On the same structures the error was 0.26 eV (30%) in HSE06-D3(BJ), 0.28 eV (33%) in rev-vdW-DF2, 0.48 eV (56%) in RPBE. Of 5 differences over 0.3 eV between those cases, r²SCAN+rVV10 had the right sign in 3, and was off by 0.45 eV (55%) on average. One reference was measured in supercritical CO₂, and one is our slope through two measured rates. No barrier of a metal precursor, or on a nitride, was checked. As a rough test of energies, one molecule's ligand exchanges in r²SCAN+rVV10 released this share of a whole cycle's measured heat, which includes the film's condensation: 72% for Al₂O₃. RPBE has no dispersion term, so can put a state that dispersion binds, as it does a large adsorbed molecule, far too high. The methods' agreement is therefore also counted without it. A value “on a cluster” is a hybrid's on the slab, corrected to the named method on a cluster that is cut from it, and so isn't independent of that hybrid's."}], "members": [{"member": "AlN(10-10), with one OH on each top Al and one H on each top N", "r²SCAN+rVV10": -1.86, "HSE06-D3(BJ)": -1.84, "rev-vdW-DF2": -1.68, "RPBE": -1.05, "ωB97M-V": -1.78}, {"member": "GaAs(110), with one OH on each top Ga and one H on each top As", "r²SCAN+rVV10": -1.76, "HSE06-D3(BJ)": -1.67, "rev-vdW-DF2": -1.58, "RPBE": -0.96, "ωB97M-V": -1.66}, {"member": "GaN(0001), with OH on three in four of the top Ga atoms and H₂O on the rest", "note": "Its own record lists a doubt.", "r²SCAN+rVV10": -2.28, "HSE06-D3(BJ)": -2.2, "rev-vdW-DF2": -1.97, "RPBE": -1.32, "ωB97M-V": -2.24}, {"member": "Ge(100)-(2×1), with one H on each dimer atom", "r²SCAN+rVV10": -1.49, "CCSD(T) on a cluster": -1.47, "HSE06-D3(BJ)": -1.64, "rev-vdW-DF2": -1.48, "RPBE": -0.97, "ωB97M-V": -1.41}, {"member": "Ge(100)-(2×1), with one OH and one H on each dimer, and every OH on the same side of the row", "r²SCAN+rVV10": -1.75, "HSE06-D3(BJ)": -1.67, "rev-vdW-DF2": -1.61, "RPBE": -1.08, "ωB97M-V": -1.63}, {"member": "Ge(100)-(2×1), with one SH and one H on each dimer, and every SH on the same side of the row", "r²SCAN+rVV10": -2.17, "CCSD(T) on a cluster": -2.11, "HSE06-D3(BJ)": -2.19, "rev-vdW-DF2": -2.01, "RPBE": -1.54, "ωB97M-V": -2.06}, {"member": "Ge(111), with one H on each top Ge atom", "r²SCAN+rVV10": -1.44, "CCSD(T) on a cluster": -1.45, "HSE06-D3(BJ)": -1.6, "rev-vdW-DF2": -1.43, "RPBE": -1.09, "ωB97M-V": -1.38}, {"member": "Si(100)-(2×1), with one H on each dimer atom", "r²SCAN+rVV10": -1.22, "CCSD(T) on a cluster": -1.21, "HSE06-D3(BJ)": -1.39, "rev-vdW-DF2": -1.2, "RPBE": -0.88, "ωB97M-V": -1.17}, {"member": "Si(100)-(2×1), with one NH₂ and one H on each dimer, and every NH₂ on the same side of the row", "r²SCAN+rVV10": -1.47, "CCSD(T) on a cluster": -1.49, "HSE06-D3(BJ)": -1.46, "rev-vdW-DF2": -1.35, "RPBE": -0.83, "ωB97M-V": -1.41}, {"member": "Si₀.₅Ge₀.₅(100), with OH on each dimer's Si and H on its Ge, on alternate sides of the row", "r²SCAN+rVV10": -1.63, "CCSD(T) on a cluster": -1.54, "HSE06-D3(BJ)": -1.57, "rev-vdW-DF2": -1.52, "RPBE": -0.95, "ωB97M-V": -1.49}, {"member": "Si₀.₅Ge₀.₅(100)-(2×1), with one H on each dimer atom", "r²SCAN+rVV10": -1.26, "CCSD(T) on a cluster": -1.24, "HSE06-D3(BJ)": -1.43, "rev-vdW-DF2": -1.23, "RPBE": -0.75, "ωB97M-V": -1.19}, {"member": "TiN(111), with a full layer of NH in the places of the next N", "r²SCAN+rVV10": -1.37, "rev-vdW-DF2": -1.17, "RPBE": -0.43}, {"member": "TiN(111), with a full layer of O in the places of the next N, and H on one O in three", "r²SCAN+rVV10": -2.03, "rev-vdW-DF2": -1.84, "RPBE": -1.12}, {"member": "amorphous Al₂O₃ with 7.2 OH per nm²", "note": "It lies at whichever site of one amorphous patch its own search chose, so a difference from another member can be that of their sites.", "r²SCAN+rVV10": -2.38, "HSE06-D3(BJ)": -2.32, "rev-vdW-DF2": -2.13, "RPBE": -1.25, "ωB97M-V": -2.32}, {"member": "hydroxylated anatase TiO₂(001), with 4.7 terminal OH per nm²", "note": "Its own record lists a doubt.", "r²SCAN+rVV10": -2.4, "HSE06-D3(BJ)": -2.34, "rev-vdW-DF2": -2.19, "RPBE": -1.55, "ωB97M-V": -2.27}, {"member": "hydroxylated bixbyite In₂O₃(111), with 3.4 bridging OH per nm²", "note": "Its own record lists a doubt. Its largest rise ends at a product far above its lowest.", "r²SCAN+rVV10": -2.13, "HSE06-D3(BJ)": -2.14, "rev-vdW-DF2": -1.93, "RPBE": -1.34, "ωB97M-V": -2.01}, {"member": "hydroxylated bixbyite Y₂O₃(111), with 3.1 bridging OH per nm²", "r²SCAN+rVV10": -1.7, "HSE06-D3(BJ)": -1.64, "rev-vdW-DF2": -1.49, "RPBE": -0.86, "ωB97M-V": -1.62}, {"member": "hydroxylated hexagonal La₂O₃(0001), with 10.0 OH per nm²", "note": "Its own record lists a doubt.", "r²SCAN+rVV10": -2.15, "HSE06-D3(BJ)": -2.16, "rev-vdW-DF2": -1.89, "RPBE": -1.15, "ωB97M-V": -2.04}, {"member": "hydroxylated monoclinic HfO₂(-111), with 2.3 terminal OH and 2.3 bridging OH per nm²", "r²SCAN+rVV10": -2.25, "HSE06-D3(BJ)": -2.24, "rev-vdW-DF2": -1.98, "RPBE": -1.37, "ωB97M-V": -2.19}, {"member": "hydroxylated monoclinic HfO₂(-111), with 2.3 terminal OH, 2.3 bridging OH and 2.3 H₂O per nm²", "note": "Its own record lists a doubt.", "r²SCAN+rVV10": -2.26, "HSE06-D3(BJ)": -2.23, "rev-vdW-DF2": -1.97, "RPBE": -1.35, "ωB97M-V": -2.23}, {"member": "hydroxylated monoclinic ZrO₂(-111), with 2.3 terminal OH, 2.3 bridging OH and 2.3 H₂O per nm²", "note": "Its own record lists a doubt.", "r²SCAN+rVV10": -2.26, "HSE06-D3(BJ)": -2.23, "rev-vdW-DF2": -1.98, "RPBE": -1.35, "ωB97M-V": -2.23}, {"member": "hydroxylated rutile SnO₂(110), with 4.7 terminal OH and 4.7 bridging OH per nm²", "note": "Its own record lists a doubt.", "r²SCAN+rVV10": -2.23, "HSE06-D3(BJ)": -2.19, "rev-vdW-DF2": -1.93, "RPBE": -1.29}, {"member": "hydroxylated wurtzite ZnO(0001), with 5.6 bridging OH per nm²", "note": "Its own record lists a doubt. Its barrier is out of a deeper well, in which a ligand has passed to the surface.", "r²SCAN+rVV10": -2.04, "HSE06-D3(BJ)": -2.05, "rev-vdW-DF2": -1.88, "RPBE": -1.38, "ωB97M-V": -1.89}, {"member": "hydroxylated wurtzite ZnO(10-10), with 3.0 terminal OH, 3.0 bridging OH and 3.0 H₂O per nm²", "note": "Its own record lists a doubt.", "r²SCAN+rVV10": -2.15, "HSE06-D3(BJ)": -2.06, "rev-vdW-DF2": -1.9, "RPBE": -1.36}, {"member": "hydroxylated α-Al₂O₃(0001), with 15.3 bridging OH per nm²", "r²SCAN+rVV10": -1.67, "HSE06-D3(BJ)": -1.67, "rev-vdW-DF2": -1.45, "RPBE": -0.7, "ωB97M-V": -1.63}, {"member": "zinc-blende ZnS(110), with one H₂S for each top Zn, a third of them split into SH and H", "r²SCAN+rVV10": -2.67, "HSE06-D3(BJ)": -2.74, "rev-vdW-DF2": -2.45, "RPBE": -1.88, "ωB97M-V": -2.66}, {"member": "α-cristobalite SiO₂(101) with 4.9 single silanols per nm²", "r²SCAN+rVV10": -1.93, "CCSD(T) on a cluster": -1.88, "HSE06-D3(BJ)": -1.81, "rev-vdW-DF2": -1.77, "RPBE": -1.14, "ωB97M-V": -1.85}, {"member": "α-quartz SiO₂(0001) with 9.7 geminal silanols per nm²", "r²SCAN+rVV10": -2.08, "CCSD(T) on a cluster": -2.01, "HSE06-D3(BJ)": -1.95, "rev-vdW-DF2": -1.88, "RPBE": -1.15, "ωB97M-V": -1.98}, {"member": "α-quartz SiO₂(10-10) with 7.6 vicinal silanols per nm²", "r²SCAN+rVV10": -2.16, "CCSD(T) on a cluster": -2.1, "HSE06-D3(BJ)": -2.05, "rev-vdW-DF2": -1.97, "RPBE": -1.27, "ωB97M-V": -2.07}, {"member": "β-Si₃N₄(0001) with 6.0 NH₂ and 6.0 NH per nm²", "note": "In RPBE another of its products lies lower.", "r²SCAN+rVV10": -1.27, "HSE06-D3(BJ)": -1.27, "rev-vdW-DF2": -0.98, "RPBE": -0.05, "ωB97M-V": -1.22}, {"member": "θ-TaN(0001), with a full layer of NH in the places of the next N", "note": "Its own record lists a doubt.", "r²SCAN+rVV10": -1.32, "rev-vdW-DF2": -0.98}]}]}